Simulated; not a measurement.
{"formula": "La3Pd4Zn2", "space_group": "C2/m", "property": "orbital make-up of the electronic states", "method": {"name": "r²SCAN, with Löwdin's projections of the states", "program": "our DFT code", "known_error": "In our tests on 61 crystals, our DFT code and VASP agreed within 0.05 eV on a centre and 1 point on a share nine times in ten, but another choice of orbitals often changes a share by 10 to 60% of itself, and typically moves a centre by 0.1 eV, or by 0.3 for an early metal's d and 0.7 for a metal's p."}, "notes": ["Our DFT code projects the states on free atoms' orbitals, made orthogonal by Löwdin's method, and our own script averages over energy, so counts and shares are approximate.", "A shell's centre is the mean energy of the middle 80% of its filled states, over all its element's atoms, and its marks are the means around their 10% and 90% points. Its count includes its share of the bonds, so a formally empty shell has one too.", "In our tests against measurement (in arXiv:1505.05245 and arXiv:2007.11150), r²SCAN put the d states of Zn and Cd 1.6 to 3.2 eV too high.", "Energies are from the Fermi level, and states are counted down to −12 eV, or −17 for La 5d and Zn 3d. A shell may have gaps between its marks, so its centre is a mean and needn't be a level. Weight in a distant band can pull a mark far out, and the centre too.", "Densities of states are of both spins, and are converged to about 5%, except beside narrow peaks and in dips. Those at the Fermi level are averaged over about 0.1 eV, so beside a steep edge they take in its tail.", "The rest of the states lies in shells that aren't named, such as most elements' outer s, or in no orbital, as between the atoms. Most metals' empty p shells aren't projected on, so their neighbours' counts and shares take in part of that weight.", "The d shell of La is wide enough to take in part of the neighbours' states, so its weight in the filled states and at the Fermi level can be too high.", "The f shell of La is empty in the free atom, so its count is mixed in from other states, and its weight in the filled states and at the Fermi level depends much on the projection."], "values": {"filled_shells": {"La 5d": {"electrons_per_atom": 2.2, "centre_eV": -2.39, "lower_mark_eV": -4.8, "upper_mark_eV": -0.3}, "La 4f": {"electrons_per_atom": 0.2, "centre_eV": -2.17, "lower_mark_eV": -4.1, "upper_mark_eV": -0.2}, "Pd 4d": {"electrons_per_atom": 9.3, "centre_eV": -3.22, "lower_mark_eV": -4.2, "upper_mark_eV": -2.2}, "Zn 3d": {"electrons_per_atom": 10.0, "centre_eV": -7.36, "lower_mark_eV": -7.4, "upper_mark_eV": -7.2}}, "states_at_the_fermi_level_per_eV_per_atom": 0.62, "mean_states_per_eV_per_atom_in_ranges_from_the_fermi_level": {"−1.5 to 0 eV": 0.4, "−0.3 to 0 eV": 0.52, "0 to 0.3 eV": 0.68, "0 to 1.5 eV": 0.84}, "shares_at_the_fermi_level_percent": {"La 5d": 55, "Pd 4d": 10, "La 4f": 5, "the rest": 30}, "states_at_the_fermi_level_per_eV_per_atom_of_its_element": {"La 5d": 1.02, "La 4f": 0.093, "Pd 4d": 0.14, "Zn 3d": 0.007}}, "structure": {"cell": {"a": 11.415, "b": 4.324, "c": 8.818, "beta": 113.56}, "sites": [["La", "2a", 0, 0, 0], ["La", "4i", 0.3553, 0, 0.311], ["Pd", "4i", 0.0817, 0, 0.4121], ["Pd", "4i", 0.2911, 0, 0.9312], ["Zn", "4i", 0.3461, 0, 0.6759]], "relaxed_in": "r²SCAN", "starting_structure": "a calculated one from the Alexandria database"}, "ground_state": {"method": "r²SCAN", "program": "our DFT code", "energy_above_hull_meV_per_atom": 11, "magnetic_order": "none"}, "notes_on_the_results": {"notes": ["Within 1.5 eV of the Fermi level the density of states, per eV and atom and averaged over about 0.1 eV, is highest (1.19) at the upper end of that range. Within 1.5 eV of the Fermi level it is lowest (0.31) at −1.15 eV."]}, "run_times": {"this_property": ["Our DFT code, r²SCAN single point with density of states (9 atoms, 9×9×9 k-mesh, 17×17×17 k-mesh for the density of states): 2.0 min on 16 vCPUs (AMD EPYC)."]}}